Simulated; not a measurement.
{"formula": "ScFe8Al3", "space_group": "P3m1", "property": "orbital make-up of the electronic states", "method": {"name": "r²SCAN, with Löwdin's projections of the states", "program": "our DFT code", "known_error": "In our tests on 61 crystals, our DFT code and VASP agreed within 0.05 eV on a centre and 1 point on a share nine times in ten, but another choice of orbitals often changes a share by 10 to 60% of itself, and typically moves a centre by 0.1 eV, or by 0.3 for an early metal's d and 0.7 for a metal's p."}, "notes": ["Our DFT code projects the states on free atoms' orbitals, made orthogonal by Löwdin's method, and our own script averages over energy, so counts and shares are approximate.", "A shell's centre is the mean energy of the middle 80% of its filled states, over all its element's atoms, and its marks are the means around their 10% and 90% points. Its count includes its share of the bonds, so a formally empty shell has one too.", "Energies are from the Fermi level, and states are counted down to −12 eV, or −17 for Sc 3d and Al 3p. A shell may have gaps between its marks, so its centre is a mean and needn't be a level. Weight in a distant band can pull a mark far out, and the centre too.", "Densities of states are of both spins, and are converged to about 5%, except beside narrow peaks and in dips. Those at the Fermi level are averaged over about 0.1 eV, so beside a steep edge they take in its tail.", "The rest of the states lies in shells that aren't named, such as most elements' outer s, or in no orbital, as between the atoms. Most metals' empty p shells aren't projected on, so their neighbours' counts and shares take in part of that weight.", "The d shell of Sc is wide enough to take in part of the neighbours' states, so its weight in the filled states and at the Fermi level can be too high.", "The remaining notes are on the crystal's structure and ground state.", "r²SCAN puts the magnetic metals Cr, Fe and Co too low in energy beside many of their compounds, so one that has been made can seem unstable, most of all where that element is among its competing phases.", "r²SCAN can give a metal moments that are too large, or that the real one lacks, and can choose the wrong order."], "caution": "The crystal's structure or ground state is in some doubt; see the notes after the results.", "values": {"filled_shells": {"Sc 3d": {"electrons_per_atom": 2.0, "centre_eV": -1.93, "lower_mark_eV": -4.7, "upper_mark_eV": -0.3}, "Fe 3d": {"electrons_per_atom": 6.8, "centre_eV": -2.45, "lower_mark_eV": -4.4, "upper_mark_eV": -0.7}, "Al 3p": {"electrons_per_atom": 2.6, "centre_eV": -3.63, "lower_mark_eV": -6.8, "upper_mark_eV": -0.8}}, "states_at_the_fermi_level_per_eV_per_atom": 0.71, "mean_states_per_eV_per_atom_in_ranges_from_the_fermi_level": {"−1.5 to 0 eV": 1.09, "−0.3 to 0 eV": 0.72, "0 to 0.3 eV": 0.52, "0 to 1.5 eV": 0.6}, "shares_at_the_fermi_level_percent": {"Fe 3d": 67, "Sc 3d": 10, "Al 3p": 10, "the rest": 13}, "states_at_the_fermi_level_per_eV_per_atom_of_its_element": {"Sc 3d": 0.85, "Fe 3d": 0.71, "Al 3p": 0.28}}, "structure": {"cell": {"a": 4.862, "c": 7.76}, "sites": [["Sc", "1a", 0, 0, 0], ["Fe", "1b", "1/3", "2/3", 0.0637], ["Fe", "1b", "1/3", "2/3", 0.5624], ["Fe", "3d", 0.1642, 0.8358, 0.3213], ["Fe", "3d", 0.5049, 0.4951, 0.8096], ["Al", "1a", 0, 0, 0.6226], ["Al", "1c", "2/3", "1/3", 0.1353], ["Al", "1c", "2/3", "1/3", 0.4999]], "relaxed_in": "r²SCAN", "starting_structure": "a calculated one from the Alexandria database"}, "ground_state": {"method": "r²SCAN", "program": "our DFT code", "energy_above_hull_meV_per_atom": 134, "magnetic_order": "antiferromagnetic", "kind_of_order_is_decided_in_this_method": false}, "notes_on_the_results": {"notes": ["Within 1.5 eV of the Fermi level the density of states, per eV and atom and averaged over about 0.1 eV, is highest (1.54) at −1.15 eV. Within 1.5 eV of the Fermi level it is lowest (0.45) at +0.65 eV.", "The remaining notes are on the crystal's structure and ground state.", "The magnetic order is undecided, since the lowest states are too close to rank with confidence."]}, "run_times": {"this_property": ["Our DFT code, r²SCAN single point with density of states (24 atoms, 243 k-points, 1,280-point k-mesh for the density of states, spin-polarised): 3.4 min on 16 vCPUs (Intel Xeon)."]}}